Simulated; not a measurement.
{"formula": "Sr4SbAsO", "space_group": "I4mm", "property": "a calculation that gave no result", "of": {"calculation": "a switching path"}, "method": {"name": "a switching path, for the crystal as relaxed in r²SCAN+rVV10", "program": "The DFT code for the ground state"}, "notes": ["The remaining notes are on the crystal's structure and ground state.", "The gap in r²SCAN+rVV10 is typically 20 to 30% too narrow, by our tests.", "With spin–orbit coupling a gap in r²SCAN+rVV10 is usually too narrow, so it needn't be nearer the real one than the gap without."], "structure": {"cell": {"a": 4.871, "c": 17.063}, "sites": [["Sr", "2a", 0, 0, 0], ["Sr", "2a", 0, 0, 0.3498], ["Sr", "4b", 0, 0.5, 0.1608], ["Sb", "2a", 0, 0, 0.8039], ["As", "2a", 0, 0, 0.5317], ["O", "2a", 0, 0, 0.1465]], "relaxed_in": "r²SCAN+rVV10", "starting_structure": "a calculated one, made by putting other elements into a structure from the Materials Project or the Crystallography Open Database and relaxing it with the learned potential PET-OMat"}, "ground_state": {"method": "r²SCAN+rVV10", "program": "dft", "energy_above_hull_meV_per_atom": 0, "magnetic_order": "none"}, "notes_on_the_results": {"notes": ["The polarisation would be the change from a reference, a non-polar structure halfway to the reversed crystal, and each one that DFT was given couldn't be relaxed, or changed too far as it relaxed. The search found only far references, which take a large shear, or a shift of over 1.2 Å for some atom or 0.56 Å as a root mean square. A real crystal may well not switch by so long a route."]}, "run_times": {"this_calculation": ["The learned potential PET-OMat, screening of polarisation-switching paths (7 atoms, 2 paths): 13 s on 4 vCPUs (AMD EPYC).", "r²SCAN+rVV10 relaxation, 5 runs (7 atoms): from 6 s (180 k-points, 6 steps) to 21 s (384 k-points, 6 steps) on 16 vCPUs (AMD EPYC), summing to 68 s.", "r²SCAN+rVV10 relaxation (7 atoms, 48 k-points, 14 steps): 16 s on 4 vCPUs (AMD EPYC).", "r²SCAN+rVV10 single point (7 atoms, 420 k-points): 6 s on 16 vCPUs (AMD EPYC).", "Together these used 22 vCPU-minutes."]}}